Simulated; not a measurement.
{"subject": "A step of wet etching: the Si–O bond of Si(OH)F₂–OSiH₃, attacked in water by HF, with no further water molecules", "context": "The cluster is a free molecule that stands for one site of SiO₂, with no lattice to hold it. The etchant is met in dilute HF. Clusters and etchants are crossed systematically, so this needn't be a workable etch, and one step's rate isn't a film's etch rate.", "cluster_smiles": "O[Si:1](F)(F)[O:2][SiH3]", "etchant_smiles": "[FH:3]", "numbered_atoms": "1 is the centre, 2 leaves it, and 3 or an atom like it attacks. Protons on N, O, S and halogens are free to move, so the names are of the starting forms.", "total_charge": 0, "method": {"search": "A learned potential (OrbMol-v2), with a correction for the solvent that we fitted to DFT, searched at random for the complexes, intermediates and saddles, with protons passing directly or by way of the other molecules. It kept only paths on which the named etchant breaks the named bond, though a water may bind the centre too, and which leave the cluster's other bonds whole. So an attack by another of the molecules, on another bond or on a capping group may be faster. Most of that search ran on a quicker network that we taught to copy the potential, which then refined the lowest. All structures are closed shells, so no path by way of radicals, or of the solid's own electrons and holes, was searched.", "structures_and_vibrations": "B3LYP-D4 in PySCF, in a C-PCM continuum of water with SMD's radii (but at least 2 Å for metals), then converged the lowest candidates, followed each saddle downhill to both its ends by relaxations in short steps, and gave the vibrations, by differences of its forces. Its basis is def2-SVP on H to F, and def2-TZVP on heavier atoms without the main groups' f functions, with diffuse functions on N, chalcogens and halogens. Every structure, vibration and energy here is from DFT or beyond. ", "energies": "Final energies are single points by PySCF, in the def2-TZVPD basis with density fitting, in SMD's continuum of water at 25 °C, with SMD18's radii for Br and I and at least 2 Å for each metal. Elements past Kr have def2's scalar-relativistic core potentials, and there is no other relativity, no spin–orbit coupling and no counterpoise correction. The second continuum is C-PCM, with 1.2 times the van der Waals radii (1.32 Å for H, and at least 2.4 Å for metals) and no surface tensions. The values in a vacuum are on the same structures. There most ions with two or more negative charges don't bind their last electrons, which only the basis holds in. CCSD(T) is a composite estimate of its basis limit in a vacuum, with ωB97M-V's solvation energy added: Hartree–Fock in quadruple zeta, MP2's correlation extrapolated from triple and quadruple zeta (both by PySCF), and Psi4's DLPNO-CCSD(T) less its local MP2 in triple zeta, with its normal cut-offs, but for a tight one on pairs and looser ones on triples. The bases are jun-cc-pV(n+d)Z for H, B to F and Al to Cl, cc-pwCVnZ for the d block, and aug-cc-pwCVnZ less its highest diffuse shell for the heavier p block, with core potentials from Cu on. The d block's outer cores and the heavier p block's d shells are correlated, and other cores are frozen. On 14 small reactions of ours, the local approximation was 0.014 eV (0.6% of their mean size) from canonical CCSD(T) on average, and at most 0.04 eV (3%), and bound every complex a little too weakly.", "charges_and_bond_orders": "Charges, Wiberg's bond orders (both in intrinsic atomic orbitals) and frontier levels are ωB97M-V's in SMD. Atoms are numbered by their lines in that point's own structure, and angles are in degrees.", "free_energies": "A free energy adds to each method's energy the zero-point and thermal terms of a rigid rotor and harmonic oscillator, with Grimme's free-rotor entropy for soft modes, at 1 mol/L. Each state is the lowest arrangement that was found for it, with no symmetry number or entropy of conformers, so values are for one bond. Changes of conformer and of hydrogen bonds, the moves of protons away from an intermediate's centre or within the reactants' and products' complexes, and a metal's uptake of water are all taken to be fast.", "barriers_and_rates": "The barrier is the largest rise in free energy along the path, from the separate reactants, their complex, or any intermediate that is reached before that rise's top. B3LYP-D4, with estimated thermal terms, judges which minima off the path are so reached. But where such a minimum seemed deep enough to raise the barrier, and its way in lay within about 30 kJ/mol of that top, ωB97M-V at 25 °C settles it for all methods. Every method's barrier is along the path that is lowest by ωB97M-V, which needn't be its own lowest. Rates are Eyring's, with no tunnelling or recrossing. The continuum is that of pure water at 25 °C at every temperature, which is a rough stand-in for a hot or concentrated bath, and its own entropy is counted in the energy. Bringing molecules together costs a gas's entropy here, so a barrier from the separate reactants probably grows too fast with temperature, by roughly 15 kJ/mol in 100 K, and these rates give no reliable activation energy."}, "known_errors": "These calculations missed their check against measurements, in every method. On 31 measured rates of molecules in water, ωB97M-V's barriers are 13 kJ/mol (17%) off on average, which is over a hundredfold in rate. It orders 49 of 53 clearly different pairs of molecules' rates rightly, but its differences are about as far off as the measured ones are large. Against 19 etch rates of Si, Ge and their compounds, each taken as one site's barrier, it's 27 kJ/mol (30%) off, and orders only 16 of 21 clear pairs rightly, so it doesn't predict selectivities. Its 22 activation energies are 30 kJ/mol (51%) too low on average. No molecule tested an oxidation, fluoride's attack on Si, or any bond of Si or Ge but Si–O, and nothing tested HfO₂, ZrO₂, a low-k film or any III–V compound but AlN. For Si–O bonds, ωB97M-V's barriers are 13 kJ/mol (19%) too high on average for four methylsiloxanes with H₃O⁺ and OH⁻, but 30 (30%) too low against six etch rates of silica. In our own tests, three new searches in place of the one, with an earlier and less thorough way of following them up, moved 102 barriers by 4 kJ/mol (6%) on average, 13 of them by over 10, and by at most 26. Converging and vibrating the structures again in a triple-zeta basis on every atom moved 21 smaller cases' barriers by 1.2 kJ/mol (1.4%) on average, and by at most 4. The forces leave out the grid's response. Adding it, on a finer grid, moved 34 structures' free energies by 0.3 kJ/mol on average (0.4% of a typical barrier), and by at most 3.", "separate_reactants": {"about": "The zero of every level is the cluster alone at 1 mol/L, and the etchant together with its waters at 1 mol/L, each in the continuum.", "cluster": {"centre": "Si2", "centre's_charge": 2.09, "centre's_neighbours": [{"atoms": "Si2–O5", "group": "O(Si), which leaves", "length_ang": 1.585, "bond_order": 0.78, "charge": -1.02, "hydrogen_bonds_accepted": 0}, {"atoms": "Si2–O1", "group": "OH", "length_ang": 1.609, "bond_order": 0.79, "charge": -0.91, "hydrogen_bonds_accepted": 0, "angle_from_the_leaving_atom": 111}, {"atoms": "Si2–F3", "group": "F", "length_ang": 1.598, "bond_order": 0.64, "charge": -0.58, "hydrogen_bonds_accepted": 0, "angle_from_the_leaving_atom": 110}, {"atoms": "Si2–F4", "group": "F", "length_ang": 1.598, "bond_order": 0.64, "charge": -0.58, "hydrogen_bonds_accepted": 0, "angle_from_the_leaving_atom": 110}], "highest_filled_eV": -11.554, "lowest_empty_eV": 0.622, "imaginary_modes_counted_as_real_per_cm": ["61i"]}, "etchant_with_its_waters": {"molecules": "HF", "highest_filled_eV": -14.328}}, "mechanism": "associative: the centre takes a new group, and the bond breaks afterwards", "lowest_path_found": [{"point": "the reactants' complex", "molecules": "Si₂H₄O₂F₂ + HF", "free_energy_at_25_C_kJ_per_mol": {"ωB97M-V": 9.9, "PBE0-D3(BJ)": 6.8, "r²SCAN-D4": 6.6, "LC-ωPBE-D3(BJ)": 9.8, "CCSD(T)": 10.5, "ωB97M-V in C-PCM": 9.9}, "energy_without_thermal_terms_by_ωB97M-V_kJ_per_mol": -21.3, "centre": "Si2", "centre's_charge": 2.1, "centre's_neighbours": [{"atoms": "Si2–O5", "group": "O(Si), which leaves", "length_ang": 1.576, "bond_order": 0.8, "charge": -1.02, "hydrogen_bonds_accepted": 0}, {"atoms": "Si2–O1", "group": "OH", "length_ang": 1.624, "bond_order": 0.74, "charge": -0.86, "hydrogen_bonds_accepted": 1, "angle_from_the_leaving_atom": 110}, {"atoms": "Si2–F3", "group": "F", "length_ang": 1.593, "bond_order": 0.65, "charge": -0.57, "hydrogen_bonds_accepted": 0, "angle_from_the_leaving_atom": 111}, {"atoms": "Si2–F4", "group": "F", "length_ang": 1.593, "bond_order": 0.65, "charge": -0.57, "hydrogen_bonds_accepted": 0, "angle_from_the_leaving_atom": 112}], "imaginary_modes_counted_as_real_per_cm": ["19i", "2i"]}, {"point": "saddle 1", "what": "Between the two ends of its descents, Si2–F7 forms and H12 moves from F7 to O1.", "unstable_mode_per_cm": "750i", "that_mode_mostly_changes": ["F7–H12", "O1–H12"], "free_energy_at_25_C_kJ_per_mol": {"ωB97M-V": 94.9, "PBE0-D3(BJ)": 96.0, "r²SCAN-D4": 85.9, "LC-ωPBE-D3(BJ)": 96.1, "CCSD(T)": 107.5, "ωB97M-V in C-PCM": 101.0}, "energy_without_thermal_terms_by_ωB97M-V_kJ_per_mol": 59.0, "centre": "Si2", "centre's_charge": 2.07, "centre's_neighbours": [{"atoms": "Si2–O5", "group": "O(Si), which leaves", "length_ang": 1.595, "bond_order": 0.79, "charge": -1.01, "hydrogen_bonds_accepted": 0}, {"atoms": "Si2–O1", "group": "OH₂", "length_ang": 1.709, "bond_order": 0.57, "charge": -0.73, "hydrogen_bonds_accepted": 0, "angle_from_the_leaving_atom": 121}, {"atoms": "Si2–F3", "group": "F", "length_ang": 1.611, "bond_order": 0.61, "charge": -0.59, "hydrogen_bonds_accepted": 0, "angle_from_the_leaving_atom": 103}, {"atoms": "Si2–F4", "group": "F", "length_ang": 1.59, "bond_order": 0.66, "charge": -0.56, "hydrogen_bonds_accepted": 0, "angle_from_the_leaving_atom": 118}, {"atoms": "Si2–F7", "group": "F", "length_ang": 2.16, "bond_order": 0.22, "charge": -0.63, "hydrogen_bonds_accepted": 1, "angle_from_the_leaving_atom": 87}], "other_changing_bonds": [{"atoms": "O1–H12", "length_ang": 1.108, "bond_order": 0.51}, {"atoms": "F7–H12", "length_ang": 1.296, "bond_order": 0.28}]}, {"point": "intermediate 1", "what": "an adduct", "molecules": "Si₂H₅O₂F₃", "free_energy_at_25_C_kJ_per_mol": {"ωB97M-V": 1.9, "PBE0-D3(BJ)": 6.1, "r²SCAN-D4": -1.7, "LC-ωPBE-D3(BJ)": 6.2, "CCSD(T)": 6.7, "ωB97M-V in C-PCM": 6.8}, "energy_without_thermal_terms_by_ωB97M-V_kJ_per_mol": -41.0, "centre": "Si2", "centre's_charge": 2.07, "centre's_neighbours": [{"atoms": "Si2–O5", "group": "O(Si), which leaves", "length_ang": 1.599, "bond_order": 0.76, "charge": -1.02, "hydrogen_bonds_accepted": 0}, {"atoms": "Si2–O1", "group": "OH₂", "length_ang": 2.135, "bond_order": 0.27, "charge": -0.7, "hydrogen_bonds_accepted": 0, "angle_from_the_leaving_atom": 89}, {"atoms": "Si2–F3", "group": "F", "length_ang": 1.605, "bond_order": 0.63, "charge": -0.58, "hydrogen_bonds_accepted": 0, "angle_from_the_leaving_atom": 119}, {"atoms": "Si2–F4", "group": "F", "length_ang": 1.605, "bond_order": 0.63, "charge": -0.58, "hydrogen_bonds_accepted": 0, "angle_from_the_leaving_atom": 119}, {"atoms": "Si2–F7", "group": "F", "length_ang": 1.635, "bond_order": 0.59, "charge": -0.61, "hydrogen_bonds_accepted": 0, "angle_from_the_leaving_atom": 100}], "imaginary_modes_counted_as_real_per_cm": ["66i"]}, {"point": "saddle 2", "what": "Between the two ends of its descents, H8 moves from O1 to O5.", "unstable_mode_per_cm": "1432i", "that_mode_mostly_changes": ["O5–H8", "O1–H8"], "free_energy_at_25_C_kJ_per_mol": {"ωB97M-V": 92.7, "PBE0-D3(BJ)": 89.9, "r²SCAN-D4": 81.1, "LC-ωPBE-D3(BJ)": 91.7, "CCSD(T)": 102.7, "ωB97M-V in C-PCM": 96.1}, "energy_without_thermal_terms_by_ωB97M-V_kJ_per_mol": 59.6, "centre": "Si2", "centre's_charge": 2.07, "centre's_neighbours": [{"atoms": "Si2–O5", "group": "O(Si), which leaves", "length_ang": 1.812, "bond_order": 0.46, "charge": -0.95, "hydrogen_bonds_accepted": 0}, {"atoms": "Si2–O1", "group": "OH₂", "length_ang": 1.727, "bond_order": 0.57, "charge": -0.78, "hydrogen_bonds_accepted": 0, "angle_from_the_leaving_atom": 74}, {"atoms": "Si2–F3", "group": "F", "length_ang": 1.609, "bond_order": 0.63, "charge": -0.58, "hydrogen_bonds_accepted": 0, "angle_from_the_leaving_atom": 93}, {"atoms": "Si2–F4", "group": "F", "length_ang": 1.617, "bond_order": 0.62, "charge": -0.58, "hydrogen_bonds_accepted": 0, "angle_from_the_leaving_atom": 92}, {"atoms": "Si2–F7", "group": "F", "length_ang": 1.642, "bond_order": 0.58, "charge": -0.61, "hydrogen_bonds_accepted": 0, "angle_from_the_leaving_atom": 166}], "other_changing_bonds": [{"atoms": "O1–H8", "length_ang": 1.202, "bond_order": 0.41}, {"atoms": "O5–H8", "length_ang": 1.248, "bond_order": 0.36}]}, {"point": "intermediate 2", "what": "an adduct", "molecules": "Si₂H₅O₂F₃", "free_energy_at_25_C_kJ_per_mol": {"ωB97M-V": 17.5, "PBE0-D3(BJ)": 22.7, "r²SCAN-D4": 15.6, "LC-ωPBE-D3(BJ)": 21.3, "CCSD(T)": 23.8, "ωB97M-V in C-PCM": 21.0}, "energy_without_thermal_terms_by_ωB97M-V_kJ_per_mol": -29.3, "centre": "Si2", "centre's_charge": 2.06, "centre's_neighbours": [{"atoms": "Si2–O5", "group": "OH(Si), which leaves", "length_ang": 1.961, "bond_order": 0.34, "charge": -0.81, "hydrogen_bonds_accepted": 0}, {"atoms": "Si2–O1", "group": "OH", "length_ang": 1.635, "bond_order": 0.74, "charge": -0.9, "hydrogen_bonds_accepted": 0, "angle_from_the_leaving_atom": 82}, {"atoms": "Si2–F3", "group": "F", "length_ang": 1.613, "bond_order": 0.62, "charge": -0.59, "hydrogen_bonds_accepted": 0, "angle_from_the_leaving_atom": 86}, {"atoms": "Si2–F4", "group": "F", "length_ang": 1.65, "bond_order": 0.57, "charge": -0.62, "hydrogen_bonds_accepted": 0, "angle_from_the_leaving_atom": 179}, {"atoms": "Si2–F7", "group": "F", "length_ang": 1.613, "bond_order": 0.62, "charge": -0.59, "hydrogen_bonds_accepted": 0, "angle_from_the_leaving_atom": 86}]}, {"point": "saddle 3", "what": "Between the two ends of its descents, Si2–O5 breaks.", "unstable_mode_per_cm": "54i", "that_mode_mostly_changes": ["Si2–O5"], "free_energy_at_25_C_kJ_per_mol": {"ωB97M-V": 15.5, "PBE0-D3(BJ)": 20.8, "r²SCAN-D4": 11.8, "LC-ωPBE-D3(BJ)": 22.9, "CCSD(T)": 20.0, "ωB97M-V in C-PCM": 18.6}, "energy_without_thermal_terms_by_ωB97M-V_kJ_per_mol": -21.7, "note": "By ωB97M-V, with the thermal terms, it lies under a neighbouring minimum, and so is no barrier from that side.", "centre": "Si2", "centre's_charge": 2.1, "centre's_neighbours": [{"atoms": "Si2–O5", "group": "OH(Si), which leaves", "length_ang": 2.445, "bond_order": 0.14, "charge": -0.86, "hydrogen_bonds_accepted": 0}, {"atoms": "Si2–O1", "group": "OH", "length_ang": 1.61, "bond_order": 0.8, "charge": -0.9, "hydrogen_bonds_accepted": 0, "angle_from_the_leaving_atom": 77}, {"atoms": "Si2–F3", "group": "F", "length_ang": 1.592, "bond_order": 0.65, "charge": -0.57, "hydrogen_bonds_accepted": 0, "angle_from_the_leaving_atom": 78}, {"atoms": "Si2–F4", "group": "F", "length_ang": 1.611, "bond_order": 0.62, "charge": -0.59, "hydrogen_bonds_accepted": 0, "angle_from_the_leaving_atom": 178}, {"atoms": "Si2–F7", "group": "F", "length_ang": 1.589, "bond_order": 0.65, "charge": -0.57, "hydrogen_bonds_accepted": 0, "angle_from_the_leaving_atom": 78}]}, {"point": "the products' complex", "molecules": "SiHOF₃ + SiH₄O", "free_energy_at_25_C_kJ_per_mol": {"ωB97M-V": 1.8, "PBE0-D3(BJ)": -0.9, "r²SCAN-D4": -5.1, "LC-ωPBE-D3(BJ)": 4.6, "CCSD(T)": 2.4, "ωB97M-V in C-PCM": 3.8}, "energy_without_thermal_terms_by_ωB97M-V_kJ_per_mol": -34.0, "centre": "Si2", "centre's_charge": 2.14, "centre's_neighbours": [{"atoms": "Si2–O5", "group": "OH(Si), which leaves", "length_ang": 3.688, "bond_order": 0, "charge": -0.86, "hydrogen_bonds_accepted": 1}, {"atoms": "Si2–O1", "group": "OH", "length_ang": 1.584, "bond_order": 0.86, "charge": -0.93, "hydrogen_bonds_accepted": 0}, {"atoms": "Si2–F3", "group": "F", "length_ang": 1.589, "bond_order": 0.65, "charge": -0.57, "hydrogen_bonds_accepted": 0}, {"atoms": "Si2–F4", "group": "F", "length_ang": 1.589, "bond_order": 0.65, "charge": -0.57, "hydrogen_bonds_accepted": 0}, {"atoms": "Si2–F7", "group": "F", "length_ang": 1.586, "bond_order": 0.66, "charge": -0.57, "hydrogen_bonds_accepted": 0}]}], "barrier": {"at_25_C_kJ_per_mol": {"ωB97M-V": 94.9, "PBE0-D3(BJ)": 96.0, "r²SCAN-D4": 85.9, "LC-ωPBE-D3(BJ)": 96.1, "CCSD(T)": 107.5, "ωB97M-V in C-PCM": 101.0}, "range_over_the_methods_kJ_per_mol": 21.6, "that_range_as_percent_of_ωB97M-V's_barrier": 23, "by_ωB97M-V_it_runs": "from the separate reactants to saddle 1", "its_parts_by_ωB97M-V_kJ_per_mol": {"energy_in_a_vacuum": 74.6, "the_continuum": -15.6, "zero_point_energy": 3.3, "thermal_enthalpy": -3.9, "minus_T_times_entropy": 36.5}, "the_same_rise_by_the_structures'_B3LYP-D4_kJ_per_mol": 104.4}, "rates": [{"celsius": 25, "barrier_by_ωB97M-V_kJ_per_mol": 94.9, "log10_of_the_rate_per_second_with_1_mol_per_L_of_etchant": {"ωB97M-V": -3.8, "PBE0-D3(BJ)": -4.0, "r²SCAN-D4": -2.3, "LC-ωPBE-D3(BJ)": -4.0, "CCSD(T)": -6.0, "ωB97M-V in C-PCM": -4.9}, "log10_of_the_dilute_rate_constant_from_the_separate_reactants_by_ωB97M-V_L_per_mol_s": -3.8}, {"celsius": 80, "barrier_by_ωB97M-V_kJ_per_mol": 101.5, "log10_of_the_rate_per_second_with_1_mol_per_L_of_etchant": {"ωB97M-V": -2.1, "PBE0-D3(BJ)": -2.3, "r²SCAN-D4": -0.8, "LC-ωPBE-D3(BJ)": -2.3, "CCSD(T)": -4.0, "ωB97M-V in C-PCM": -3.0}}], "another_path": {"mechanism": "associative: the centre takes a new group, and the bond breaks afterwards", "points": ["the reactants' complex", {"point": "saddle 4", "what": "Between the two ends of its descents, Si2–F7 forms and H12 moves from F7 to O5.", "unstable_mode_per_cm": "951i", "that_mode_mostly_changes": ["F7–H12", "O5–H12"], "free_energy_at_25_C_kJ_per_mol": {"ωB97M-V": 100.3, "PBE0-D3(BJ)": 99.7, "r²SCAN-D4": 91.1, "LC-ωPBE-D3(BJ)": 100.5, "CCSD(T)": 112.3, "ωB97M-V in C-PCM": 103.5}, "energy_without_thermal_terms_by_ωB97M-V_kJ_per_mol": 66.3, "centre": "Si2", "centre's_charge": 2.05, "centre's_neighbours": [{"atoms": "Si2–O5", "group": "OH(Si), which leaves", "length_ang": 1.706, "bond_order": 0.56, "charge": -0.9, "hydrogen_bonds_accepted": 0}, {"atoms": "Si2–O1", "group": "OH", "length_ang": 1.614, "bond_order": 0.81, "charge": -0.89, "hydrogen_bonds_accepted": 0, "angle_from_the_leaving_atom": 122}, {"atoms": "Si2–F3", "group": "F", "length_ang": 1.621, "bond_order": 0.59, "charge": -0.6, "hydrogen_bonds_accepted": 0, "angle_from_the_leaving_atom": 96}, {"atoms": "Si2–F4", "group": "F", "length_ang": 1.597, "bond_order": 0.65, "charge": -0.57, "hydrogen_bonds_accepted": 0, "angle_from_the_leaving_atom": 114}, {"atoms": "Si2–F7", "group": "F", "length_ang": 2.042, "bond_order": 0.27, "charge": -0.58, "hydrogen_bonds_accepted": 1, "angle_from_the_leaving_atom": 70}], "other_changing_bonds": [{"atoms": "O5–H12", "length_ang": 1.156, "bond_order": 0.45}, {"atoms": "F7–H12", "length_ang": 1.235, "bond_order": 0.32}]}, "intermediate 2", "saddle 3", "the products' complex"], "barrier_at_25_C_kJ_per_mol": {"ωB97M-V": 100.3, "PBE0-D3(BJ)": 99.7, "r²SCAN-D4": 92.9, "LC-ωPBE-D3(BJ)": 100.5, "CCSD(T)": 112.3, "ωB97M-V in C-PCM": 103.5}}, "net_reaction": {"about": "That bond's reaction with the neutral reagent, between separate molecules in the continuum with no explicit water, each at 1 mol/L but for water, which is pure. Against eight measured equilibria, ωB97M-V's net reactions are 28 kJ/mol (109%) too favourable for the four in which HF replaces a borate's OH, and 6 (47%) off on average for the rest. Against the NBS tables (Wagman et al., J. Phys. Chem. Ref. Data 11, Suppl. 2, 1982), ωB97M-V in SMD hydrates a lone HF 14 kJ/mol (43%) too weakly, and a water 4 kJ/mol (16%) too strongly, which by itself makes the side with HF too high.", "smiles": "F + O[Si](F)(F)O[SiH3] >> O[SiH3] + O[Si](F)(F)F", "free_energy_at_25_C_kJ_per_mol": {"ωB97M-V": -18.7, "PBE0-D3(BJ)": -17.5, "r²SCAN-D4": -22.7, "LC-ωPBE-D3(BJ)": -14.8, "CCSD(T)": -18.5, "ωB97M-V in C-PCM": -15.3}, "energy_without_thermal_terms_by_ωB97M-V_kJ_per_mol": -12.4}, "starts_in_the_search": 16251, "series": ["Si–OSiH₃, with OH or F on the centre, in which what changes is the number of F groups on the centre", "Si(OH)F₂–OSiH₃ with each etchant"], "structures_ang": {"the separate cluster": ["O -1.799 0.250 1.042", "Si -0.204 0.268 1.256", "F 0.288 1.692 1.790", "F 0.234 -0.749 2.408", "O 0.548 -0.094 -0.092", "Si 0.784 -0.392 -1.704", "H -2.414 0.453 1.764", "H -0.520 -0.711 -2.328", "H 1.712 -1.537 -1.819", "H 1.371 0.819 -2.318"], "the reactants' complex": ["O 0.639 1.093 -1.379", "Si -0.827 0.555 -0.933", "F -1.545 -0.153 -2.166", "F -1.770 1.786 -0.568", "O -0.680 -0.443 0.278", "Si -0.435 -1.263 1.696", "F 2.909 0.472 -0.351", "H 0.752 1.728 -2.107", "H -0.689 -2.696 1.437", "H -1.378 -0.736 2.706", "H 0.965 -1.046 2.121", "H 2.060 0.703 -0.735"], "saddle 1": ["O 1.113 -0.342 -1.727", "Si 0.582 -1.005 -0.244", "F 1.988 -1.637 0.223", "F -0.271 -2.327 -0.476", "O 0.194 -0.069 0.987", "Si -0.938 1.057 1.475", "F -1.015 -0.028 -1.322", "H 1.949 0.136 -1.890", "H -0.800 2.282 0.661", "H -2.297 0.488 1.356", "H -0.626 1.344 2.892", "H 0.120 0.102 -1.935"], "intermediate 1": ["O -0.461 1.528 0.894", "Si -0.786 -0.578 1.042", "F -0.059 -0.306 2.447", "F -2.300 -0.075 0.866", "O 0.115 -0.776 -0.264", "Si 1.053 -0.439 -1.578", "F -1.166 -2.136 1.356", "H 0.453 1.843 0.994", "H 1.497 0.973 -1.525", "H 0.249 -0.675 -2.798", "H 2.223 -1.344 -1.549", "H -0.818 1.985 0.114"], "saddle 2": ["O -0.969 0.241 -1.673", "Si 0.510 0.748 -0.939", "F 1.842 -0.114 -1.206", "F 0.681 1.816 0.263", "O -0.194 -0.485 0.186", "Si -0.032 -0.992 1.770", "F 0.793 1.857 -2.117", "H -1.100 -0.404 -0.668", "H 1.408 -0.956 2.105", "H -0.566 -2.368 1.851", "H -0.793 -0.090 2.663", "H -1.580 0.748 -2.235"], "intermediate 2": ["O -1.051 -0.905 0.425", "Si 0.523 -1.041 0.846", "F 1.618 -1.685 -0.147", "F 0.372 -2.393 1.780", "O 0.671 0.569 -0.263", "Si -0.589 1.384 -1.102", "F 1.184 -0.149 2.016", "H -1.664 -1.578 0.759", "H -1.580 1.866 -0.125", "H 0.115 2.512 -1.749", "H -1.164 0.470 -2.103", "H 1.565 0.950 -0.336"], "saddle 3": ["O 0.189 -1.890 -1.106", "Si 1.185 -1.071 -0.142", "F 0.731 -0.843 1.367", "F 2.458 -2.037 0.062", "O -0.710 0.450 -0.410", "Si -1.125 1.715 0.605", "F 1.882 0.231 -0.731", "H 0.463 -2.774 -1.402", "H -1.959 1.229 1.729", "H 0.161 2.246 1.100", "H -1.867 2.744 -0.159", "H -1.408 0.000 -0.913"], "the products' complex": ["O -1.455 0.127 1.033", "Si -0.859 -1.132 1.785", "F -0.662 -2.406 0.855", "F 0.557 -0.873 2.459", "O -0.248 1.162 -1.036", "Si 1.253 0.676 -1.601", "F -1.847 -1.560 2.950", "H -1.019 0.552 0.233", "H 2.219 1.797 -1.529", "H 1.637 -0.417 -0.682", "H 1.148 0.188 -2.995", "H -0.725 1.886 -1.472"], "saddle 4": ["O -2.142 1.122 -0.199", "Si -0.936 0.446 0.633", "F -0.045 1.770 0.918", "F -1.206 -0.005 2.141", "O 0.299 -0.437 -0.144", "Si 1.948 -0.219 -0.578", "F -1.636 -1.396 0.097", "H -2.836 0.549 -0.561", "H 2.008 0.969 -1.449", "H 2.701 -0.031 0.676", "H 2.304 -1.464 -1.278", "H -0.457 -1.304 -0.257"]}, "run_times": ["search by a learned potential (OrbMol-v2) plus a model of solvation (12 atoms): 718 s on 16 vCPUs (AMD EPYC).", "convergence of saddles, with the descents to their ends, by B3LYP-D4 in C-PCM water, in PySCF, 4 runs (12 atoms): 214 to 330 s each on 4 vCPUs (AMD EPYC, Intel Xeon).", "relaxation of the lowest candidates by B3LYP-D4 in C-PCM water, in PySCF, 9 runs (2 to 12 atoms): 12 to 315 s each on 4 vCPUs (AMD EPYC).", "vibrations by B3LYP-D4 in C-PCM water, in PySCF, 12 runs (2 to 12 atoms): 7 to 391 s each on 4 vCPUs (AMD EPYC, Intel Xeon).", "search by a learned potential (OrbMol-v2) plus a model of solvation, 4 runs (2 to 10 atoms): 11 to 237 s each on 4 vCPUs (AMD EPYC, Intel Xeon).", "def2-TZVPD single points in PySCF, in four functionals in SMD water, and in ωB97M-V also in C-PCM and a vacuum, 12 runs (2 to 12 atoms): 11 to 243 s each on 4 vCPUs (AMD EPYC, Intel Xeon)."]}